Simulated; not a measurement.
{"formula": "Ag2HgSnS4", "space_group": "I-42m", "property": "Seebeck coefficient against doping and temperature", "of": {"carriers": "holes"}, "method": {"name": "Boltzmann equation at a constant relaxation time, on HSE06's bands with spin–orbit coupling, as our own script fitted them to its levels and r²SCAN's", "program": "The DFT code and BoltzTraP2 26.3.1", "known_error": "In our tests on 16 doped crystals with gaps under 1 eV in r²SCAN, it missed 66 measured coefficients by 20 μV/K in the median, and nine in ten by under 70."}, "notes": ["BoltzTraP2 interpolated the bands from 135 k-points that symmetry leaves distinct, and misses further points near the edges by about 1 meV.", "Each mass is that of one parabolic band with as many holes and the same conductivity or Seebeck coefficient.", "The values without an axis are for grains of all orientations side by side.", "While one sign of carrier conducts, the coefficient depends on how the relaxation time changes with energy, and not on its length. The second set of values has scattering in proportion to the density of states, which in doped crystals missed measurements by more, nearly always falling short, and sometimes had the wrong sign.", "Doping only moves the Fermi level in the static crystal's bands, which is crude at 10²¹ per cm³. Phonon drag and polarons are left out, and whether the crystal can be so doped or so heated isn't calculated.", "The remaining notes are on the crystal's structure and ground state.", "r²SCAN+rVV10 puts Cu's and Ag's filled d levels too high, so such a compound's gap is typically 0.6 to 1.1 eV too narrow, and can close."], "caution": "Some of these results are doubtful; see the notes after them.", "structure": {"cell": {"a": 5.719, "c": 11.889}, "sites": [["Ag", "4d", 0, 0.5, 0.25], ["Hg", "2a", 0, 0, 0], ["Sn", "2b", 0, 0, 0.5], ["S", "8i", 0.2385, 0.2385, 0.3772]], "relaxed_in": "r²SCAN+rVV10", "starting_structure": "a calculated one from the Alexandria database"}, "values": {"net_doping_per_cm3": [1e+18, 1e+19, 1e+20, 1e+21], "seebeck_coefficient_microvolt_per_K": {"300 K": [538, 343, 168, 69], "600 K": [660, 463, 273, 126], "900 K": [656, 532, 338, 165]}, "seebeck_coefficient_with_scattering_by_density_of_states_microvolt_per_K": {"300 K": [433, 246, 100, 26], "600 K": [559, 364, 182, 53], "900 K": [-284, 406, 243, 87]}, "seebeck_coefficient_by_axis_microvolt_per_K": {"a": {"300 K": [539, 344, 169, 69], "600 K": [660, 463, 274, 128], "900 K": [656, 534, 340, 168]}, "c": {"300 K": [535, 340, 167, 68], "600 K": [659, 462, 272, 120], "900 K": [655, 528, 334, 158]}}, "conductivity_over_relaxation_time_1e18_per_ohm_m_s": {"300 K": [0.034, 0.34, 3.3, 29], "600 K": [0.031, 0.31, 3.1, 28], "900 K": [0.03, 0.28, 2.8, 25]}, "conductivity_over_relaxation_time_by_axis_1e18_per_ohm_m_s": {"a": {"300 K": [0.034, 0.34, 3.3, 28], "600 K": [0.031, 0.31, 3.0, 27], "900 K": [0.03, 0.28, 2.8, 26]}, "c": {"300 K": [0.035, 0.35, 3.3, 30], "600 K": [0.031, 0.31, 3.1, 28], "900 K": [0.03, 0.28, 2.8, 25]}}, "undoped_seebeck_coefficient_microvolt_per_K": {"600 K": -552, "900 K": -359}, "undoped_seebeck_coefficient_with_scattering_by_density_of_states_microvolt_per_K": {"600 K": -796, "900 K": -521}, "undoped_seebeck_coefficient_by_axis_microvolt_per_K": {"a": {"600 K": -561, "900 K": -363}, "c": {"600 K": -533, "900 K": -349}}, "undoped_conductivity_over_relaxation_time_1e18_per_ohm_m_s": {"600 K": 0.0004, "900 K": 0.018}, "undoped_conductivity_over_relaxation_time_by_axis_1e18_per_ohm_m_s": {"a": {"600 K": 0.00041, "900 K": 0.018}, "c": {"600 K": 0.00039, "900 K": 0.017}}, "undoped_carriers_of_each_sign_per_cm3": {"600 K": 2000000000000000.0, "900 K": 9.6e+16}, "fermi_level_below_the_valence_band_top_eV": {"300 K": [-0.08, -0.02, 0.06, 0.21], "600 K": [-0.24, -0.12, 0.01, 0.19], "900 K": [-0.43, -0.25, -0.07, 0.15]}, "conductivity_mass_in_electron_masses": {"300 K": [0.82, 0.82, 0.85, 0.98], "600 K": [0.9, 0.91, 0.92, 1.0], "900 K": [1.0, 1.0, 1.0, 1.1]}, "seebeck_mass_in_electron_masses": {"300 K": [1.4, 1.4, 1.6, 2.3], "600 K": [1.8, 1.8, 1.9, 2.4], "900 K": [2.1, 2.1, 2.1, 2.3]}, "highest_power_factor_over_relaxation_time_1e10_W_per_m_K2_s": {"300 K": 14, "600 K": 43, "900 K": 69}, "doping_at_that_power_factor_per_cm3": {"300 K": 1e+21, "600 K": 1e+21, "900 K": 1e+21}, "seebeck_coefficient_at_that_power_factor_microvolt_per_K": {"300 K": 69, "600 K": 126, "900 K": 165}, "with_a_coefficient_of_at_least_100_microvolt_per_K": {"highest_power_factor_over_relaxation_time_1e10_W_per_m_K2_s": {"300 K": 11}, "doping_at_that_power_factor_per_cm3": {"300 K": 4e+20}, "seebeck_coefficient_at_that_power_factor_microvolt_per_K": {"300 K": 101}}, "gap_of_these_bands_eV": 0.96}, "ground_state": {"method": "r²SCAN+rVV10", "program": "dft", "energy_above_hull_meV_per_atom": 21, "magnetic_order": "none"}, "notes_on_the_results": {"notes": ["The bands are r²SCAN's, corrected by a fit to HSE06's own levels at 53 k-points. Near the edges the fit misses a point that is left out of it by about 3 meV, on average.", "The bands have a gap of 0.96 eV, against a gap of 0.28 eV in r²SCAN with spin–orbit coupling. HSE06 was made self-consistent on a thin k-mesh, which can widen a narrow gap by about 0.05 eV.", "Within 0.3 eV of their top, the valence bands have maxima at Γ (one valley), at Γ (one valley, 0.04 eV lower) and at Γ (one valley, 0.23 eV lower).", "The undoped crystal's own electrons and holes change the coefficient by 10 μV/K or more up to 10¹⁸ per cm³ at 900 K, and the second set's often at heavier doping and lower temperature too. Those values hang on the gap, and on giving electrons and holes the same relaxation time.", "The undoped values hang on the gap, and the coefficient above all on the assumption that electrons and holes have the same relaxation time. At 600 and 900 K they hold only for a perfect crystal, since a real one's defects can outnumber so few carriers. At 600 K the coefficient can be tens of μV/K off, since the sums count no state over 18 kT from the Fermi level. At 300 K the gap is too wide for the sums to give them.", "The highest power factor is sought among the dopings of 10¹⁷ to 10²¹ per cm³ that give the coefficient the carriers' own sign, and leave the Fermi level within 0.5 eV of the gap. At 300, 600 and 900 K it is still rising at one of those limits. At 300 K its coefficient is under 100 μV/K in size, so the carriers' own conduction of heat would leave a poor thermoelectric."]}, "run_times": {"this_property": ["r²SCAN single point, 2 runs (8 atoms): 8 s (75 k-points) and 12 s (200 k-points) on 4 vCPUs (AMD EPYC).", "r²SCAN single point with band energies, 2 runs (8 atoms, 147 k-points): 10 s (bands at 3 k-points) and 20 s (bands at 70 k-points) on 4 vCPUs (AMD EPYC).", "r²SCAN+SOC single point with band energies, 4 runs (8 atoms, 5×5×5 k-mesh): from 13 s (bands at 12 k-points) to 30 s (bands at 77 k-points) on 16 vCPUs (AMD EPYC), summing to 81 s.", "r²SCAN+SOC single point with band energies (8 atoms, 5×5×5 k-mesh, bands at 5 k-points): 32 s on 4 vCPUs (AMD EPYC).", "Gaussian-process model of a hybrid's correction to the bands, 3 runs: 1 to 2 s each on 4 vCPUs (AMD EPYC), summing to 5 s.", "HSE06+SOC single point with band energies, 2 runs (8 atoms, 16 k-points, light settings): 2.9 min (bands at 20 k-points) and 3.8 min (bands at 28 k-points) on 16 vCPUs (AMD EPYC).", "BoltzTraP2, band interpolation and Boltzmann transport (8 atoms, 8 bands, 135 irreducible k-points): 8 s on 4 vCPUs (AMD EPYC).", "BoltzTraP2, band interpolation and search for valleys (8 atoms, 8 bands, 135 irreducible k-points): 9 s on 4 vCPUs (AMD EPYC).", "Together these used 2.3 vCPU-hours."]}}